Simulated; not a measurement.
{"formula": "Zr3V3C", "space_group": "Fd-3m", "property": "vacancy", "of": {"defect": "C vacancy", "charge": 0}, "method": {"name": "r²SCAN supercell, relaxed in a fixed cell", "program": "dft", "known_error": "In 25 pure metals the vacancy's energy was 0.3 eV from the measured one on average and up to 1.1 eV off; no alloy or metallic compound was checked, and of magnetic compounds only two oxides, whose O vacancies were 0.3 and 0.9 eV too high."}, "notes": ["It is in an antiferromagnetic supercell of 56 atoms that repeats every 8.7 Å.", "In the compound the chemical potential of C is at most its element's, and wherever it is lower, the vacancy costs less by as much.", "The remaining notes are on the crystal's structure and ground state.", "r²SCAN can give a metal moments that are too large, or that the real one lacks, and can choose the wrong order."], "caution": "The crystal's structure or ground state is in some doubt; see the notes after the results.", "structure": {"origin_choice": 2, "cell": {"a": 12.302}, "sites": [["Zr", "48f", 0.4359, 0.125, 0.125], ["V", "16c", 0, 0, 0], ["V", "32e", 0.2012, 0.2012, 0.2012], ["C", "16d", 0.5, 0.5, 0.5]], "relaxed_in": "r²SCAN", "starting_structure": "a calculated one from the Materials Project"}, "values": {"formation_energy_with_its_atom_put_in_its_element_eV": 1.91, "the_same_with_no_atom_moved_eV": 2.07, "element_as": "graphite (space group P6_3/mmc)", "change_of_net_moment_muB": 0.8}, "ground_state": {"method": "r²SCAN", "program": "dft", "energy_above_hull_meV_per_atom": 87, "magnetic_order": "antiferromagnetic"}, "notes_on_the_results": {"notes": ["Relaxing moves the nearest atoms: 6 Zr by 0.04 Å outwards on average.", "A learned potential (PET-OMat) gave DFT its first guess, and found no other low minimum by pushing the atoms around this vacancy.", "The remaining notes are on the crystal's structure and ground state.", "In its magnetic order, a distortion strains the crystal by up to 0.7% and shifts atoms by up to 0.01 Å, which is averaged out in the structure that is given."]}, "run_times": {"this_property": ["The learned potential PET-OMat, relaxations of a supercell with a vacancy (55 atoms, 1 defect position): 50 s on 16 vCPUs (AMD EPYC).", "r²SCAN relaxation in a fixed cell, 2 runs (3×3×3 k-mesh, spin-polarised): 1.9 min (56 atoms, 4 steps) and 2.4 min (55 atoms, 5 steps) on 16 vCPUs (AMD EPYC).", "r²SCAN single point, 5 runs (spin-polarised): from 33 s (28 atoms, 54 k-points) to 5.5 min (55 atoms, 150 k-points) on 16 vCPUs (AMD EPYC), summing to 16 min.", "Together these used 5.6 vCPU-hours.", "Its runs, timed or not, include those on the perfect crystal, but not any shared ones behind its element's energy."]}}